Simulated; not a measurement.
{"formula": "Ag2PdF5", "space_group": "C2/c", "property": "magnetic ground state among collinear orders", "method": {"name": "r²SCAN", "program": "dft", "known_error": "On insulators without a U in our tests, it told rightly whether a magnet has a net moment or is an antiferromagnet in 124 of 135, missed measured ordered moments by 0.4 μB on average, and gave an order to 9 of 22 that really have none. Its competing phases and elements may have used one too. Put on one zero, their energies agreed within 0.13 meV per atom in nine of ten, but about one magnetic run in fifty ended in another state."}, "notes": ["The moments are spins alone, and a site's is that within a sphere whose radius is about 0.4 of its atom's shortest bond."], "caution": "Some of these results are doubtful; see the notes after them.", "structure": {"cell": {"a": 10.949, "b": 5.51, "c": 8.239, "beta": 112.91}, "sites": [["Ag", "8f", 0.1464, 0.4764, 0.3236], ["Pd", "4a", 0, 0, 0], ["F", "4e", 0, 0.1034, 0.25], ["F", "8f", 0.1353, 0.2506, 0.041], ["F", "8f", 0.1431, 0.2419, 0.5992]], "relaxed_in": "r²SCAN", "starting_structure": "a calculated one from the Alexandria database"}, "values": {"magnetic_order": "antiferromagnetic", "kind_of_order_is_decided_in_this_method": true, "net_moment_μB_per_formula_unit": 0.0, "site_moments_μB": {"Pd": [0.52, -0.52]}, "list_of_orders": [{"order": "spins opposed in all of the Pd–Pd pairs at 4.12 Å, all at 5.51 Å, half at 6.08 Å and half at 6.13 Å", "energy_meV_per_magnetic_atom": -157}, {"order": "spins opposed in all of the Pd–Pd pairs at 4.12 Å, none at 5.51 Å, none at 6.08 Å and all at 6.13 Å", "energy_meV_per_magnetic_atom": -157}, {"order": "the ground state's order (spins opposed in all of the Pd–Pd pairs at 4.12 Å, none at 5.51 Å, all at 6.08 Å and none at 6.13 Å)", "energy_meV_per_magnetic_atom": -157}, {"order": "spins opposed in none of the Pd–Pd pairs at 4.12 Å, all at 5.51 Å, half at 6.08 Å and half at 6.13 Å (0.2 μB on Pd)", "energy_meV_per_magnetic_atom": -60}, {"order": "parallel spins", "energy_meV_per_magnetic_atom": 0}]}, "ground_state": {"method": "r²SCAN", "program": "dft", "energy_above_hull_meV_per_atom": 0}, "notes_on_the_results": {"notes": ["By their coarse meshes of k-points, the list's energies can be several meV off.", "Spins are opposed in all of the Pd–Pd pairs at 4.12 Å and in none at 5.51 Å. The spins form alternating (001) layers, 3.8 Å apart. The pairs that F bridges at over 140° are Pd–F–Pd at 4.12 Å (149°), all opposed.", "This is the lowest state found from 20 collinear starts. The list's distances and energies, per Pd, are from rougher runs with fewer k-points, on one structure close to the final one. With the two compared states relaxed and with the full k-points, this state lies 89 meV per Pd below the state without moments. The list leaves out further states, from −60 up. In the list, the state at 0 is a metal.", "Without a U, the gap in r²SCAN of a compound with moments on an open d shell can be several times too narrow."]}}